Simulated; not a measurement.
{"formula": "Pt5RhSe12", "space_group": "C2/m", "property": "relaxed structure and formation energy", "method": {"name": "r²SCAN+rVV10", "program": "dft", "known_error": "On layered crystals in our tests, it missed measured formation enthalpies by 0.08 eV per atom and volumes by 1.9% on average. Its competing phases and elements may have used any of our builds. Put on one zero, their energies agreed within 0.13 meV per atom in nine of ten, but about one magnetic run in fifty ended in another state."}, "notes": ["A learned potential took the relaxation's first steps, and DFT finished it. No distortion of lower symmetry was looked for, except any that an order of spins or orbitals brings, so the crystal may be unstable against one.", "The values with spin–orbit coupling rest on a further run, with no atom moved. All the others leave it out.", "The hull is built from a list of measured and predicted phases of these elements, in the same method. Most of those were relaxed by a learned potential and then loosely by DFT, which in a few left the potential's cell as it was.", "In our tests the cohesive energies of 22 transition metals missed by 0.4 eV per atom on average, and a compound carries its elements' errors in proportion.", "The states at the Fermi level are averaged over about 0.1 eV.", "A label such as Pt1 counts that element's sites, in the structure's order.", "The formation energy is relative to fcc Pt, fcc Rh and trigonal Se.", "Our list of phases has no other structure of this formula, so none was compared."], "structure": {"cell": {"a": 6.431, "b": 11.139, "c": 10.869, "beta": 101.41}, "sites": [["Pt", "2a", 0, 0, 0], ["Pt", "4g", 0, 0.3333, 0], ["Pt", "4h", 0, 0.1666, 0.5], ["Rh", "2d", 0, 0.5, 0.5], ["Se", "4i", 0.2096, 0, 0.6211], ["Se", "4i", 0.3742, 0, 0.1223], ["Se", "8j", 0.1256, 0.1667, 0.8774], ["Se", "8j", 0.2061, 0.3345, 0.6211]], "relaxed_in": "r²SCAN+rVV10", "before_relaxation": {"source": "a calculated one from the Alexandria database", "space_group": "C2/m", "cell": {"a": 6.525, "b": 11.317, "c": 11.055, "beta": 101.49}, "sites": [["Pt", "2a", 0, 0, 0], ["Pt", "4g", 0, 0.3333, 0], ["Pt", "4h", 0, 0.1667, 0.5], ["Rh", "2d", 0, 0.5, 0.5], ["Se", "4i", 0.2091, 0, 0.6185], ["Se", "4i", 0.3739, 0, 0.1199], ["Se", "8j", 0.1259, 0.1667, 0.8798], ["Se", "8j", 0.2051, 0.3346, 0.6185]]}}, "values": {"formation_energy_eV_per_atom": -0.444, "energy_above_hull_meV_per_atom": 12, "cohesive_energy_eV_per_atom": 4.27, "band_gap_eV": 0.0, "states_at_fermi_level_per_eV_per_atom": 0.2, "unenhanced_sommerfeld_coefficient_mJ_per_K2_per_mol_of_atoms": 0.48, "density_g_per_cm3": 8.82, "volume_Å3_per_atom": 21.2, "magnetic_order": "none", "formation_energy_with_spin_orbit_eV_per_atom": -0.439, "band_gap_with_spin_orbit_eV": 0.0, "states_at_fermi_level_with_spin_orbit_per_eV_per_atom": 0.2, "dimensions_of_bonding": 2, "is_polar": false, "nearest_neighbours_Å": {"Rh–Se": 2.49, "Pt–Se": 2.51}, "neighbours": {"Pt1, Pt2 and Pt3": "6 Se at 2.51 Å [PtSe₆ octahedron, angles 84 to 96°]", "Rh": "6 Se at 2.49 Å [RhSe₆ octahedron, angles 84 to 96°]", "Se1 and Se4": "1 Rh at 2.49 Å and 2 Pt at 2.51 Å", "Se2 and Se3": "3 Pt at 2.51 Å"}, "shortest_distances_of_other_pairs_Å": {"Pt–Pt": 3.71, "Pt–Rh": 3.71}, "lowest_mixture_of_other_formulas": [{"formula": "PtSe2", "space_group": "P-3m1", "share_of_atoms": 0.833, "formation_energy_eV_per_atom": -0.443, "structure_is_from": "the Materials Project"}, {"formula": "RhSe2", "space_group": "Pnma", "share_of_atoms": 0.167, "formation_energy_eV_per_atom": -0.525, "structure_is_from": "the Materials Project"}], "energy_above_that_mixture_meV_per_atom": 12}, "notes_on_the_results": {"notes": ["Through their 6 Se, Pt1 and Pt2 each share edges with 6 Pt. Through its 6 Se, Pt3 shares edges with 3 Pt and 3 Rh. Through its 6 Se, Rh shares edges with 6 Pt.", "The strongest bonds, judged by their lengths, form layers, and the shortest contact between those is Se–Se at 3.46 Å.", "No lower state came from starting with parallel spins."]}, "run_times": {"relaxation_and_ground_state": ["The learned potential PET-MAD, first guess at the structure, which DFT may not use (18 atoms): 12 s on 4 vCPUs (AMD EPYC).", "r²SCAN+rVV10 single point, 4 runs (18 atoms): from 11 s (96 k-points, light settings) to 29 s (96 k-points, spin-polarised, light settings) on 16 vCPUs, summing to 75 s.", "r²SCAN+rVV10 relaxation, 2 runs (18 atoms): 27 s (320 k-points, 3 steps) and 28 s (147 k-points, 6 steps) on 16 vCPUs (AMD EPYC).", "r²SCAN+rVV10 single point with band energies (18 atoms, 135 k-points, bands at 180 k-points): 36 s on 16 vCPUs (AMD EPYC).", "r²SCAN+rVV10 single point with density of states (18 atoms, 63 k-points, 504-point k-mesh for the density of states): 28 s on 16 vCPUs (AMD EPYC).", "r²SCAN+rVV10+SOC single point with density of states (18 atoms, 63 k-points, 504-point k-mesh for the density of states): 82 s on 16 vCPUs (AMD EPYC).", "Together these used 74 vCPU-minutes."]}}